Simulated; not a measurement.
{"property": "how strain changes a hop's barrier", "host": "polar orthorhombic HfO2", "formula": "HfO2", "defect": "an interstitial P", "symbol": "P_i", "method": "Plane-wave PAW DFT, in a supercell of 144 sites with one k-point away from Γ, Gaussian smearing of 0.01 eV and no symmetry, at 0 K and without vibrations, dispersion or spin–orbit coupling. The starts are the lowest form and the highest saddle of the lowest path for long-range travel that a search with elastic bands had found in r²SCAN, without strain and with an older build. r²SCAN relaxed the atoms to 0.005 eV/Å without strain, and to 0.01 at each strain of the series. The saddle, to twice those forces, came from a minimum-mode search that tested its curvature and order once but not its ends, and was mostly followed by relaxations across that mode and our own Newton steps along it. HSE06 and PBEsol each moved the atoms again, without strain. Each method has its own lattice and elastic constants, and its cutoff's middle is 570 eV in r²SCAN, 510 eV in HSE06 and 510 eV in PBEsol. Each relaxed cell was searched for lower electronic states. A strained one starts from the unstrained structure and magnetic order, so another form may come lower under strain. Dipoles come from the stress less the perfect supercell's, averaged over the defect's own symmetry. Charged formation energies have Kumagai and Oba's correction, with r²SCAN's static permittivity and its slope in the strain. Their dipoles take the band edge's own slope, in place of the program's estimated offset. A barrier is a plain difference of energies.", "known_error": "This kind missed its check against measurements. The main methods missed five measured migration volumes, all small, by 93% of their mean size on average. Only one was in a host with a gap, germanium, where r²SCAN has the right sign but over twice the size. No saddle's anisotropy was checked. A migration volume can depend on the supercell's size, mostly in oxides and Ge. In r²SCAN a larger supercell changed 13 of 77 migration volumes by over 10% and 0.5 Å³, with a median of 19% among those. Ten of them were among the 32 in oxides, and two among the five in Ge.", "definitions": "Strain and stress are positive in tension. The conventional cell's a lies along x and its b in the plane of x and y, and tensors are listed as xx, yy, zz, yz, xz and xy. The elastic dipole is minus the formation energy's slope in the strain, with the atoms' chemical potentials fixed. The relaxation volume is that energy's slope in the pressure, where 1 Å³ is 6.24 meV/GPa. It's the crystal's change of volume at a fixed number of sites. An atom's listed neighbours are only its nearest, and may leave out bonds that are over about a tenth longer. A charged defect's values depend on where its electrons go, and have the Fermi level tied to the valence band's top unless they name the conduction band. Where a strain splits either edge, dipoles and slopes take its mean. The barrier is the saddle's energy over the lowest form's, which needn't lie beside it, and leaves out the defect's formation. The migration dipole is the saddle's less the mean over the lowest form's orientations, and a positive migration volume means that pressure raises the barrier. Under biaxial strain the crystal is a film on the named plane with a free face, and under uniaxial stress a bar along the named direction with free sides, both by linear elasticity.", "notes": ["Another saddle on the path lay within 0.15 eV of this one, and could become the highest under strain.", "Another form lay within 0.15 eV of the lowest, and could fall below it under strain.", "This charge needn't be the stable one at a given Fermi level.", "Without strain, one such path runs only along one line, or any equivalent one, and the search found none as low that spreads further.", "The series has no value for the saddle at a biaxial strain of -2%, since the search left this saddle.", "The series has no value for the saddle at a biaxial strain of +2%, since its run didn't finish."], "host_crystal": {"space_group": "Pca2_1", "a_b_c_Å": {"r²SCAN": [5.246, 5.03, 5.059], "HSE06": [5.245, 5.034, 5.061], "PBEsol": [5.228, 5.018, 5.042]}, "volume_per_atom_Å3": {"r²SCAN": 11.12, "HSE06": 11.14, "PBEsol": 11.02}, "bulk_modulus_GPa": {"r²SCAN": 223, "HSE06": 222, "PBEsol": 222}, "elastic_constants_in_r²SCAN_GPa": {"C11": 391, "C12": 149, "C13": 112, "C22": 419, "C23": 134, "C33": 411, "C44": 98, "C55": 94, "C66": 138}, "band_gap_eV": {"r²SCAN": 4.94, "HSE06": 6.09, "PBEsol": 4.34}, "gap_under_pressure_meV_per_GPa": {"r²SCAN": 11.1, "HSE06": 8.8, "PBEsol": 11.4}}, "lowest_form": {"charge": -1, "net_spin_μB": 0, "structure_in_r²SCAN": {"point_group_within_0.1_Å": "1", "in_words": "One P has 1 O at 1.66 Å and 1 Hf at 2.38 Å, and lies 0.39 Å from a site of O, which in the perfect crystal has 3 neighbours at a mean 2.10 Å. One O lies between the sites, with 1 P at 1.66 Å, 1 Hf at 2.14 Å and 2 Hf at 2.29 to 2.38 Å. One O has 3 Hf at 1.94 to 2.06 Å and 1 O at 2.23 Å, and lies 0.94 Å from a site of O, which in the perfect crystal has 4 neighbours at a mean 2.18 Å. The host's other largest moves are Hf by 0.45 Å and O by 0.44 Å.", "nearest_atoms_Å": ["O -0.14 -0.26 0.21", "O 1.29 1.41 0.56", "P -1.14 -1.15 -0.77", "Hf 1.88 2.19 2.23", "Hf 2.08 -0.25 -0.32", "Hf -0.46 2.04 -0.31", "Hf -0.97 -0.35 2.18", "Hf -0.42 -3.36 -0.28", "O -0.10 -2.21 1.78"]}, "Bader_charges_and_volumes_in_r²SCAN": "P -0.14 e and 15.8 Å³; O -1.45 e and 9.8 Å³; O -1.28 e and 10.0 Å³; the perfect host's Hf +2.74 e and 9.8 Å³; the perfect host's O -1.37 e and 11.8 Å³", "elastic_dipole_eV": {"r²SCAN": [30.0, 35.6, 26.2, -5.4, -5.4, -4.8], "HSE06": [29.7, 35.8, 26.0, -5.6, -5.6, -4.9], "PBEsol": [29.1, 33.4, 24.6, -5.3, -5.2, -4.7]}, "relaxation_volume_Å3": {"r²SCAN": 21.8, "HSE06": 21.8, "PBEsol": 20.8}, "relaxation_volume_with_the_Fermi_level_at_the_conduction_band_Å3": {"r²SCAN": 20.0, "HSE06": 20.4, "PBEsol": 19.0}}, "saddle": {"charge": -1, "net_spin_μB": 0, "structure_in_r²SCAN": {"point_group_within_0.1_Å": "1", "in_words": "One P lies between the sites, with 1 O at 1.73 Å and 2 Hf at 2.31 to 2.33 Å. One O has 2 Hf at 2.02 to 2.03 Å, 1 P at 2.27 Å and 1 Hf at 2.58 Å, and lies 0.75 Å from a site of O, which in the perfect crystal has 3 neighbours at a mean 2.10 Å. The host's other largest moves are O by 0.60 Å, Hf by 0.57 Å, O by 0.41 Å and O by 0.41 Å.", "nearest_atoms_Å": ["O 0.41 -0.19 1.04", "P -0.41 0.19 -1.04", "O -0.98 0.40 -2.66", "Hf 1.13 1.70 1.08", "Hf -1.47 -0.96 1.07", "Hf 1.17 -1.42 -1.57", "Hf -1.92 1.94 -1.37", "Hf 0.79 -0.96 3.48", "O 1.88 0.44 -2.44", "O -2.34 0.89 0.71"]}, "Bader_charges_and_volumes_in_r²SCAN": "P -0.19 e and 15.9 Å³; O -1.30 e and 11.1 Å³", "elastic_dipole_eV": {"r²SCAN": [24.2, 29.9, 28.0, 6.2, -4.5, -14.0], "HSE06": [24.5, 30.3, 27.9, 6.2, -4.3, -14.3], "PBEsol": [23.2, 28.0, 26.8, 4.8, -3.9, -13.9]}, "relaxation_volume_Å3": {"r²SCAN": 19.5, "HSE06": 19.7, "PBEsol": 18.8}, "relaxation_volume_with_the_Fermi_level_at_the_conduction_band_Å3": {"r²SCAN": 17.8, "HSE06": 18.3, "PBEsol": 16.9}}, "hop": {"largest_moves_between_its_ends": "P by (1.3, 0.6, 1.1) Å and O by (0.5, -0.5, 0.5) Å", "barrier_eV": {"r²SCAN": 0.71, "HSE06": 0.72, "PBEsol": 0.59}, "migration_dipole_eV": {"r²SCAN": [-5.9, -5.8, 1.9, 6.2, -4.5, -14.0], "HSE06": [-5.2, -5.5, 1.9, 6.2, -4.3, -14.3], "PBEsol": [-5.8, -5.4, 2.2, 4.8, -3.9, -13.9]}, "migration_volume_Å3": {"r²SCAN": -2.2, "HSE06": -2.1, "PBEsol": -2.0}, "slopes_of_the_barrier": {"meV_per_%_of_biaxial_strain": {"(0 0 1)": {"r²SCAN": 128, "HSE06": 118, "PBEsol": 127}}, "meV_per_%_of_strain_under_uniaxial_stress": {"[1 0 0]": {"r²SCAN": 45, "HSE06": 39, "PBEsol": 45}}}, "classical_rates_with_an_assumed_prefactor_of_1e13_per_s": {"at_400_°C": {"log10_of_hops_per_s": {"r²SCAN": 7.7, "HSE06": 7.6, "PBEsol": 8.6}, "factor_at_1_GPa_of_pressure": {"r²SCAN": 1.3, "HSE06": 1.3, "PBEsol": 1.2}, "range_of_the_methods_in_decades": 1.0}}}, "agreement_of_the_methods": "Each of the defect's volumes and slopes has 3 methods. Of the 7 that aren't close to zero, they agree on every sign, and their range is a median 7% of the largest size.", "series_in_r²SCAN": {"hydrostatic_pressure": {"volume_change_%": [-1.5, 0.0, 1.5], "pressure_GPa": [3.49, 0.0, -3.19], "lowest_form": {"mean_distance_from_P_to_its_1_nearest_O_Å": [1.658, 1.662, 1.666]}, "saddle": {"mean_distance_from_P_to_its_1_nearest_O_Å": [1.725, 1.731, 1.74]}, "barrier_eV": [0.658, 0.709, 0.751]}, "biaxial_strain_on_(0 0 1)": {"strain_%": [-2.0, -1.0, 0.0, 1.0, 2.0], "stress_GPa": [-10.48, -5.03, 0.0, 4.53, 8.4], "volume_change_per_unit_strain": 1.4, "lowest_form": {"mean_distance_from_P_to_its_1_nearest_O_Å": [1.651, 1.657, 1.662, 1.667, 1.674]}, "saddle": {"mean_distance_from_P_to_its_1_nearest_O_Å": [null, 1.739, 1.731, 1.703, null]}, "barrier_eV": [null, 0.577, 0.709, 0.832, null]}, "uniaxial_stress_along_[1 0 0]": {"strain_%": [-1.0, 0.0, 1.0], "stress_GPa": [-3.38, 0.0, 3.15], "volume_change_per_unit_strain": 0.52, "lowest_form": {"mean_distance_from_P_to_its_1_nearest_O_Å": [1.657, 1.662, 1.666]}, "saddle": {"mean_distance_from_P_to_its_1_nearest_O_Å": [1.732, 1.731, 1.731]}, "barrier_eV": [0.663, 0.709, 0.75]}}, "run_times": ["r²SCAN relaxation and search for lower states of the perfect supercell, in the DFT code (144 atoms): 171 s on 16 vCPUs (AMD EPYC).", "r²SCAN relaxation and search for lower states, in the DFT code (145 atoms): 133 s on 16 vCPUs (AMD EPYC).", "r²SCAN relaxations and searches for lower states under strain of the perfect supercell, in the DFT code, 3 runs (144 atoms): 252 to 462 s each on 16 vCPUs (AMD EPYC).", "r²SCAN relaxations and searches for lower states under strain, in the DFT code (145 atoms): 993 s on 16 vCPUs (AMD EPYC).", "r²SCAN saddle search and search for lower states, in the DFT code (145 atoms): 595 s on 16 vCPUs (AMD EPYC).", "r²SCAN saddle searches and searches for lower states under strain, in the DFT code (145 atoms): 1,924 s on 16 vCPUs (AMD EPYC).", "HSE06 relaxation and search for lower states of the perfect supercell, in the DFT code (144 atoms): 43 s on one H200.", "HSE06 relaxation and search for lower states, in the DFT code (145 atoms): 48 s on one H200.", "HSE06 saddle search and search for lower states, in the DFT code (145 atoms): 46 s on one H200.", "PBEsol relaxation and search for lower states of the perfect supercell, in the DFT code (144 atoms): 105 s on 8 vCPUs (AMD EPYC).", "PBEsol relaxation and search for lower states, in the DFT code (145 atoms): 127 s on 8 vCPUs (AMD EPYC).", "PBEsol saddle search and search for lower states, in the DFT code (145 atoms): 644 s on 8 vCPUs (AMD EPYC)."]}